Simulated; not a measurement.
{"formula": "SrHfO3", "space_group": "Imma", "property": "Seebeck coefficient against doping and temperature", "of": {"carriers": "holes"}, "method": {"name": "Boltzmann equation at a constant relaxation time, on HSE06's bands with spin–orbit coupling, as our own script fitted them to its levels and r²SCAN's", "program": "The DFT code and BoltzTraP2 26.3.1", "known_error": "In our only tests with gaps over 1 eV in r²SCAN, on three oxides and TiCoSb, whose gaps reach 2.2 eV, it fell short of all 14 measured coefficients, typically by a third."}, "notes": ["BoltzTraP2 interpolated the bands from 259 k-points that symmetry leaves distinct, and misses further points near the edges by about 1 meV.", "Each mass is that of one parabolic band with as many holes and the same conductivity or Seebeck coefficient.", "The values without an axis are for grains of all orientations side by side.", "While one sign of carrier conducts, the coefficient depends on how the relaxation time changes with energy, and not on its length. The second set of values has scattering in proportion to the density of states, which in doped crystals missed measurements by more, nearly always falling short, and sometimes had the wrong sign.", "Doping only moves the Fermi level in the static crystal's bands, which is crude at 10²¹ per cm³. Phonon drag and polarons are left out, and whether the crystal can be so doped or so heated isn't calculated.", "The remaining notes are on the crystal's structure and ground state.", "The gap in r²SCAN is typically 20 to 30% too narrow, by our tests."], "caution": "Some of these results are doubtful; see the notes after them.", "values": {"net_doping_per_cm3": [1e+18, 1e+19, 1e+20, 1e+21], "seebeck_coefficient_microvolt_per_K": {"300 K": [711, 513, 321, 161], "600 K": [826, 628, 430, 240], "900 K": [875, 677, 479, 284]}, "seebeck_coefficient_with_scattering_by_density_of_states_microvolt_per_K": {"300 K": [611, 413, 220, 71], "600 K": [735, 537, 341, 163], "900 K": [807, 609, 411, 223]}, "seebeck_coefficient_by_axis_microvolt_per_K": {"a": {"300 K": [693, 495, 302, 145], "600 K": [811, 613, 416, 228], "900 K": [866, 668, 470, 276]}, "b": {"300 K": [821, 623, 425, 227], "600 K": [883, 685, 486, 286], "900 K": [914, 715, 517, 317]}, "c": {"300 K": [703, 505, 312, 150], "600 K": [810, 612, 414, 224], "900 K": [858, 659, 461, 266]}}, "conductivity_over_relaxation_time_1e18_per_ohm_m_s": {"300 K": [0.013, 0.13, 1.3, 12], "600 K": [0.011, 0.11, 1.1, 10], "900 K": [0.009, 0.09, 0.9, 8.7]}, "conductivity_over_relaxation_time_by_axis_1e18_per_ohm_m_s": {"a": {"300 K": [0.018, 0.18, 1.8, 14], "600 K": [0.013, 0.13, 1.2, 12], "900 K": [0.01, 0.1, 1.0, 9.7]}, "b": {"300 K": [0.0042, 0.042, 0.45, 6.0], "600 K": [0.0066, 0.066, 0.67, 7.0], "900 K": [0.007, 0.07, 0.7, 7.1]}, "c": {"300 K": [0.017, 0.17, 1.7, 15], "600 K": [0.013, 0.13, 1.2, 12], "900 K": [0.0099, 0.099, 0.98, 9.4]}}, "fermi_level_below_the_valence_band_top_eV": {"300 K": [-0.14, -0.08, -0.02, 0.06], "600 K": [-0.36, -0.24, -0.12, 0.01], "900 K": [-0.6, -0.42, -0.24, -0.05]}, "conductivity_mass_in_electron_masses": {"300 K": [2.1, 2.1, 2.2, 2.4], "600 K": [2.7, 2.7, 2.7, 2.8], "900 K": [3.1, 3.1, 3.1, 3.2]}, "seebeck_mass_in_electron_masses": {"300 K": [5.4, 5.4, 5.6, 6.8], "600 K": [6.5, 6.6, 6.6, 6.7], "900 K": [6.4, 6.4, 6.4, 6.4]}, "highest_power_factor_over_relaxation_time_1e10_W_per_m_K2_s": {"300 K": 31, "600 K": 58, "900 K": 70}, "doping_at_that_power_factor_per_cm3": {"300 K": 1e+21, "600 K": 1e+21, "900 K": 1e+21}, "seebeck_coefficient_at_that_power_factor_microvolt_per_K": {"300 K": 161, "600 K": 240, "900 K": 284}, "gap_of_these_bands_eV": 5.62}, "structure": {"cell": {"a": 5.791, "b": 8.135, "c": 5.809}, "sites": [["Sr", "4e", 0, 0.25, 0.4912], ["Hf", "4a", 0, 0, 0], ["O", "4e", 0, 0.25, 0.9233], ["O", "8g", 0.25, 0.0417, 0.25]], "relaxed_in": "r²SCAN", "starting_structure": "a calculated one from the Materials Project"}, "ground_state": {"method": "r²SCAN", "program": "dft", "energy_above_hull_meV_per_atom": 0, "magnetic_order": "none"}, "notes_on_the_results": {"notes": ["The bands are r²SCAN's, corrected by a fit to HSE06's own levels at 42 k-points. Near the edges the fit misses a point that is left out of it by about 5 meV, on average.", "The bands have a gap of 5.62 eV, against a gap of 4.58 eV in r²SCAN with spin–orbit coupling.", "Within 0.3 eV of their top, the valence bands have maxima at the zone-boundary point k = (0, 1, 0) (one valley), at Γ (one valley, 0.02 eV lower), at a point near k = (0.41, 0.06, 0.53) (2 valleys, 0.07 eV lower), at Γ (one valley, 0.09 eV lower) and further off at other points. Here k is in the reciprocal axes of the conventional cell. Valleys with a barrier of under 15 meV between them count as one.", "The highest power factor is sought among the dopings of 10¹⁷ to 10²¹ per cm³ that give the coefficient the carriers' own sign, and leave the Fermi level within 0.5 eV of the gap. At 300, 600 and 900 K it is still rising at one of those limits."]}, "run_times": {"this_property": ["r²SCAN+SOC single point with band energies, 4 runs (10 atoms, 4×4×4 k-mesh): from 12 s (bands at 60 k-points) to 26 s (bands at 88 k-points) on 16 vCPUs, summing to 70 s.", "r²SCAN+SOC single point with band energies, 3 runs (10 atoms, 4×4×4 k-mesh): from 14 s (bands at 8 k-points) to 16 s (bands at 4 k-points) on 4 vCPUs (AMD EPYC), summing to 45 s.", "Gaussian-process model of a hybrid's correction to the bands, 3 runs: 2 s each on 4 vCPUs (AMD EPYC), summing to 6 s.", "HSE06+SOC single point with band energies, 2 runs (10 atoms, 3×3×3 k-mesh, light settings): 44 s (bands at 15 k-points) and 91 s (bands at 19 k-points) on 16 vCPUs.", "BoltzTraP2, band interpolation and Boltzmann transport (10 atoms, 12 bands, 259 irreducible k-points): 8 s on 4 vCPUs (AMD EPYC).", "BoltzTraP2, band interpolation and search for valleys (10 atoms, 12 bands, 259 irreducible k-points): 5 s on 4 vCPUs (AMD EPYC).", "Together these used 59 vCPU-minutes."]}}